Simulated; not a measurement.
{"formula": "KNaThCl6", "space_group": "P-31c", "property": "electric field gradients and quadrupole couplings", "method": {"name": "r²SCAN+rVV10", "program": "dft", "known_error": "In our tests on 74 crystals, 83 quadrupole couplings of various elements lay typically 10% from the measured ones, and within 25% four times in five, though small ones can be far off."}, "notes": ["The gradients are for atoms at rest. Vzz is the tensor's principal value of largest size. A coupling is the size of eQVzz/h, for the isotope's tabulated quadrupole moment Q (Stone, IAEA, INDC(NDS)-0833, 2021).", "Spin–orbit coupling is left out, which can move the gradients at and beside Th. In our tests it moved some heavy elements' by next to nothing, and Bi's in Bi₂Se₃ by over half.", "We haven't compared a gradient at Th with measurement, so the known error doesn't cover it.", "The remaining notes are on the crystal's structure and ground state.", "The gap of a halide in r²SCAN+rVV10 is typically 25 to 35% too narrow, by our tests."], "structure": {"cell": {"a": 7.111, "c": 12.913}, "sites": [["K", "2b", 0, 0, 0], ["Na", "2c", "1/3", "2/3", 0.25], ["Th", "2d", "2/3", "1/3", 0.25], ["Cl", "12i", 0.0089, 0.3679, 0.6321]], "relaxed_in": "r²SCAN+rVV10", "starting_structure": "a calculated one from the Alexandria database"}, "values": {"sites": {"K": {"Vzz_1e21_V_per_m2": 0.23, "asymmetry": 0.0, "isotope": "39K", "quadrupole_coupling_size_MHz": 0.337, "highest_NQR_line_MHz": 0.168}, "Na": {"Vzz_1e21_V_per_m2": 0.061, "asymmetry": 0.0, "isotope": "23Na", "quadrupole_coupling_size_MHz": 0.153, "highest_NQR_line_MHz": 0.076}, "Th": {"Vzz_1e21_V_per_m2": 4.13, "asymmetry": 0.0, "isotope": "229Th", "quadrupole_coupling_size_MHz": 310, "highest_NQR_line_MHz": 93.1}, "Cl": {"Vzz_1e21_V_per_m2": 2.66, "asymmetry": 0.72, "Vzz_axis": "towards a neighbouring Th", "isotope": "35Cl", "quadrupole_coupling_size_MHz": 5.25, "highest_NQR_line_MHz": 2.84}}}, "ground_state": {"method": "r²SCAN+rVV10", "program": "dft", "energy_above_hull_meV_per_atom": 47, "magnetic_order": "none"}, "notes_on_the_results": {"notes": ["By Löwdin's projections, Cl's p orbital along the axis of Vzz holds 1.77 electrons, and the two across it 1.87 each on average. These counts move charge from anions to cations, so they compare only between sites with like neighbours, and to about 0.03 electron. In our tests an imbalance of under 0.2 electron followed the gradient poorly."]}, "run_times": {"this_property": ["r²SCAN+rVV10 single point with electric field gradients (18 atoms, 75 k-points): 17 s on 16 vCPUs (Intel Xeon).", "r²SCAN+rVV10 single point (18 atoms, 75 k-points): 12 s on 16 vCPUs (Intel Xeon).", "Together these used 7.7 vCPU-minutes."]}}